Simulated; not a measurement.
{"step": "CCHCHCHCC* → CCHCHCHC* + C*", "face": "RuAl(110)", "about": "Part of a network of reactions for the thermal atomic layer deposition of RuAl on itself. The slab was cut from the crystal at rev-vdW-DF2's lattice (a = 2.993 Å), and is 6.3 Å thick, with its lowest 50% of atoms held and Al and Ru outermost. In rev-vdW-DF2 its surface energy is 42% above that of the lowest face that was tried, (100), at chemical potentials midway between those of the film's equilibria with its two neighbouring solids. In rev-vdW-DF2's tests of this slab with Cl, CO and an adatom, a finer k-mesh than the energies' moved an energy of adsorption by up to 0.007 eV (0.4%), a wider cell (where the site was the same) by 0.01 eV (0.6%), and more held layers by 0.05 eV (2.7%), where the percentages are of those energies' mean size. The clean slab has no moment in rev-vdW-DF2, but r²SCAN+rVV10 has a magnetic state that is 1 meV an atom lower, which isn't used.", "method": "Plane-wave PAW DFT in our DFT code. rev-vdW-DF2 made the structures and vibrations, from starts that learned potentials proposed, and r²SCAN+rVV10, optB88-vdW and RPBE are single points on those structures. optB88-vdW is close kin to rev-vdW-DF2, so their agreement shows little, and RPBE has no dispersion, so it binds large fragments too weakly. A star marks what is adsorbed. Each fragment is alone in its cell on a clean face, where a film that grows is crowded and rough. Energies are electronic, with no zero-point energy unless they say so. The slab is Al32Ru32, with its lowest 32 atoms held, in a cell of 1.01 nm² by 25 Å, with a dipole correction. Its k-mesh is 2×2 shifted for structures and 3×3 for energies, which are extrapolated from a Gaussian smearing of 0.2 eV. Each energy had a search for lower electronic states. rev-vdW-DF2's also tested for a magnet, and the other methods have spin only where it found one. Wavenumbers are with the slab held still, so by the reduced mass the stretch of a bond to one of its atoms is too low, by up to about half where that atom is much the lighter. Reactants and products are each at their lowest found, and apart, from runs that aren't among those timed here. Atoms count as bonded within 1.22 times the sum of their covalent radii plus 0.1 Å, and hollows of different stacking aren't told apart.", "search": "The learned potential PET-MAD began 18 scans and 40 guesses with the bonds half made, and refined the lowest, which it also tried at 24 other places. Another learned potential climbed from 32 copies of the lowest tops. DFT tried 3 of the lowest paths, and a lower one may exist. Moves between sites and conformers are taken to be faster than the step. One calculator jumped between all these structures, which is the likely cause of any warning on its trajectory's energy.", "known_errors": ["Against 15 barriers of small molecules on Ru, Rh, Ir and NiAl, derived from measurements (three are those of functionals that match molecular beams, one of them RPBE), the mean absolute error was 0.41 eV (46% of the mean size) in rev-vdW-DF2, 0.50 (55%) in r²SCAN+rVV10, 0.35 (39%) in optB88-vdW and 0.16 (18%) in RPBE. On average rev-vdW-DF2 put the 7 from the gas 0.56 eV (77%) too low, the 5 splittings on the surface 0.29 eV (31%) too low and the 3 recombinations 0.28 eV (22%) too high. In rev-vdW-DF2, 29 differences between them of over 0.2 eV (0.87 on average) were 58% off, and 86% had the right sign. So rev-vdW-DF2 missed our pass mark (0.2 eV and 25%, with differences under 50% off and 85% right in sign). RPBE met it. Trends between faces are barely tested. No measured case had a halogen, a precursor or a large ligand, or was on Mo or a silicide.", "A random 162 steps were searched again on PET-MAD alone, about three times as hard and from another seed. In rev-vdW-DF2 its top was over 0.1 eV lower (about 14% of a typical barrier) in 24, and that much higher in 11. Only 10 of the lower ones were converged saddles that lead to the products, and those were at most 0.5 eV lower.", "As a test of the program alone, VASP made r²SCAN+rVV10 single points on the same structures for 1099 steps of smaller fragments without spin. Its barriers differed from our DFT code's by a mean 0.004 eV (0.6% of their mean size), and by at most 0.03."], "outcome": "The top is a saddle that was converged on DFT's forces, with a negative curvature along its mode. DFT relaxations from its two sides gave the structures before and after it. Those could stop at 0.05 eV/Å, so either may be a shelf and no true minimum.", "top_above_the_reactants_eV": {"rev-vdW-DF2": 1.22, "r²SCAN+rVV10": 1.2, "optB88-vdW": 1.26, "RPBE": 1.45, "range": "0.25 eV, 19% of their mean size (0.06 eV without RPBE)"}, "reaction_energy_eV": {"rev-vdW-DF2": -0.59, "r²SCAN+rVV10": -0.73, "optB88-vdW": -0.53, "RPBE": -0.43, "range": "0.30 eV, 53% of their mean size (0.20 eV without RPBE)", "signs": "agree"}, "rates": {"about": "By transition-state theory, at kT/h over the highest in free energy of the top and the two sides, with no tunnelling, diffusion or count of equivalent paths. Where two fragments meet, a constant is per site, and is to be multiplied by both coverages. The adsorbate's atoms vibrate harmonically on a rigid slab, with imaginary modes and those under 50 cm⁻¹ raised to that, which understates the entropy of what is loosely bound.", "°C": [200, 300, 400], "forward": {"rev-vdW-DF2_zero_point_change_to_the_top_eV": -0.07, "rev-vdW-DF2_prefactor_over_the_top_at_300_°C_per_s": "1.7e+12", "log10_rate_constant_per_s": {"rev-vdW-DF2": [0.0, 2.1, 3.6], "r²SCAN+rVV10": [0.1, 2.2, 3.8], "optB88-vdW": [-0.5, 1.7, 3.3], "RPBE": [-2.6, 0.0, 1.8], "range": [2.7, 2.2, 2.0], "range_without_RPBE": [0.6, 0.5, 0.5]}}, "backward": {"rev-vdW-DF2_zero_point_change_to_the_top_eV": -0.02, "rev-vdW-DF2_prefactor_over_the_top_at_300_°C_per_s": "2.4e+12", "log10_rate_constant_per_s": {"rev-vdW-DF2": [-6.7, -3.4, -1.0], "r²SCAN+rVV10": [-8.1, -4.5, -2.0], "optB88-vdW": [-6.5, -3.2, -0.9], "RPBE": [-7.5, -4.0, -1.6], "range": [1.6, 1.3, 1.1], "range_without_RPBE": [1.6, 1.3, 1.1]}}}, "in_rev-vdW-DF2": {"apart": {"CCHCHCHCC*": "C to 1 Al and 2 Ru (×2); C to 1 Ru", "C*": "C to 2 Al and 2 Ru", "CCHCHCHC*": "C to 1 Al and 2 Ru (×2)"}, "along_the_path": {"before": {"eV_against_the_top_on_the_structures_mesh": -0.36, "parting_C1–C2_Å": 1.41, "bonded": "C to 2 Al and 2 Ru; C to 1 Al and 1 Ru; C to 1 Al and 2 Ru"}, "top": {"eV_against_the_top_on_the_structures_mesh": 0.0, "parting_C1–C2_Å": 1.87, "bonded": "C to 2 Al and 2 Ru; C to 1 Al and 2 Ru (×2)"}, "after": {"eV_against_the_top_on_the_structures_mesh": -1.09, "parting_C1–C2_Å": 2.91, "bonded": "C to 2 Al and 3 Ru; C to 1 Al and 2 Ru (×2)"}}, "at_the_top": {"bonds_to_the_slab_Å": {"C1–Al(s)": [2.0, 2.02], "C1–Ru(s)": [2.03, 2.04], "C2–Ru(s)": [2.07, 2.12], "C2–Al(s)": [2.11], "C9–Ru(s)": [1.99, 2.01], "C9–Al(s)": [2.21]}, "own_bonds_Å": {"C1–C2": 1.87, "C2–C3": 1.41, "C3–H4": 1.09, "C3–C5": 1.4, "C5–H6": 1.09, "C5–C7": 1.41, "C7–H8": 1.1, "C7–C9": 1.4}, "bader_charge_e": -2.45, "bader_charges_e": {"C1": -1.24, "C2": -0.58, "C3": 0.01, "H4": 0.04, "C5": -0.01, "H6": 0.03, "C7": -0.02, "H8": 0.04, "C9": -0.71}, "work_function_eV": {"clean": 4.91, "with_it": 4.55}, "d_band_centre_of_the_bonded_atoms_when_clean_eV": -0.83, "largest_move_of_a_slab_atom_Å": 0.47, "wavenumbers_cm-1": "392i 85 157 208 327 342 393 427 458 475 538 575 625 708 818 833 934 991 1141 1191 1225 1314 1432 1458 3019 3038 3072", "structure_Å": "C1 0.00 0.00 0.76; C2 -0.14 1.77 1.36; C3 0.20 1.83 2.73; H4 -0.03 0.96 3.36; C5 0.90 2.88 3.32; H6 1.13 2.77 4.39; C7 1.42 4.03 2.69; H8 2.01 4.71 3.31; C9 1.22 4.36 1.35; Al(s) -1.12 -1.54 0.08; Al(s) 1.30 1.26 -0.10; Ru(s) -1.59 1.06 0.06; Ru(s) 1.48 -1.23 0.09; Ru(s) 0.01 3.44 0.06; Al(s) 2.76 3.51 -0.01; Ru(s) 1.67 5.88 0.11"}}, "run_times": ["a search for a fragment's poses with the learned potential PET-MAD (73 atoms): 482 s on 16 vCPUs (AMD EPYC).", "a search for a step's saddles with the learned potential PET-MAD (73 atoms): 374 s on 16 vCPUs (AMD EPYC).", "rev-vdW-DF2 search for a saddle and its ends in our DFT code, with the learned potential PET-MAD choosing the steps, 2 runs (73 atoms): 395 to 1,440 s each on 16 vCPUs (AMD EPYC, Intel Xeon).", "rev-vdW-DF2 relaxation of a slab in our DFT code (64 atoms): 22 s on 16 vCPUs (AMD EPYC).", "rev-vdW-DF2 single point on a slab in our DFT code, with a search for lower electronic states, 3 runs (64 to 73 atoms): 15 to 615 s each on 16 vCPUs (AMD EPYC, Intel Xeon).", "r²SCAN+rVV10 single point on a slab in our DFT code, with a search for lower electronic states, 2 runs (64 to 73 atoms): 202 to 207 s each on 16 vCPUs (Intel Xeon).", "optB88-vdW single point on a slab in our DFT code, with a search for lower electronic states, 2 runs (64 to 73 atoms): 29 to 30 s each on 16 vCPUs (AMD EPYC).", "RPBE single point on a slab in our DFT code, with a search for lower electronic states, 2 runs (64 to 73 atoms): 24 to 25 s each on 16 vCPUs (AMD EPYC).", "searches for saddles and their ends with a learned potential, and not DFT (73 atoms): 14 s on one shared H100.", "rev-vdW-DF2 force constants of an adsorbate by finite differences in our DFT code, 2 runs (73 atoms): 335 to 552 s each on 16 vCPUs (AMD EPYC, Intel Xeon)."]}